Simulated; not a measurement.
{"formula": "Sc4BBr2Cl3", "space_group": "C2/m", "property": "electric field gradients and quadrupole couplings", "method": {"name": "r²SCAN", "program": "dft", "known_error": "In our tests on 74 crystals, 83 quadrupole couplings of various elements lay typically 10% from the measured ones, and within 25% four times in five, though small ones can be far off."}, "notes": ["The gradients are for atoms at rest. Vzz is the tensor's principal value of largest size. A coupling is the size of eQVzz/h, for the isotope's tabulated quadrupole moment Q (Stone, IAEA, INDC(NDS)-0833, 2021). A site's number counts its element's sites in the structure's order."], "caution": "Some of these results are doubtful; see the notes after them.", "structure": {"cell": {"a": 16.758, "b": 3.604, "c": 7.393, "beta": 102.26}, "sites": [["Sc", "4i", 0.1395, 0, 0.0759], ["Sc", "4i", 0.5003, 0, 0.2129], ["B", "2a", 0, 0, 0], ["Br", "4i", 0.3282, 0, 0.1778], ["Cl", "2c", 0, 0, 0.5], ["Cl", "4i", 0.3409, 0, 0.6729]], "relaxed_in": "r²SCAN", "starting_structure": "a calculated one from the Open Quantum Materials Database"}, "values": {"sites": {"Sc1": {"Vzz_1e21_V_per_m2": -2.53, "asymmetry": 0.21, "isotope": "45Sc", "quadrupole_coupling_size_MHz": 13.5, "highest_NQR_line_MHz": 2.87}, "Sc2": {"Vzz_1e21_V_per_m2": 3.4, "asymmetry": 0.54, "isotope": "45Sc", "quadrupole_coupling_size_MHz": 18.1, "highest_NQR_line_MHz": 3.75}, "B": {"Vzz_1e21_V_per_m2": -0.21, "asymmetry": 0.02, "isotope": "11B", "quadrupole_coupling_size_MHz": 0.21, "highest_NQR_line_MHz": 0.105}, "Br": {"Vzz_1e21_V_per_m2": 7.19, "asymmetry": 0.36, "isotope": "79Br", "quadrupole_coupling_size_MHz": 53.7, "highest_NQR_line_MHz": 27.4}, "Cl1": {"Vzz_1e21_V_per_m2": -8.23, "asymmetry": 0.17, "Vzz_axis": "at 89° to its shortest bond (to Sc)", "isotope": "35Cl", "quadrupole_coupling_size_MHz": 16.3, "highest_NQR_line_MHz": 8.17}, "Cl2": {"Vzz_1e21_V_per_m2": -0.68, "asymmetry": 0.1, "Vzz_axis": "at 82° to its shortest bond (to Sc)", "isotope": "35Cl", "quadrupole_coupling_size_MHz": 1.35, "highest_NQR_line_MHz": 0.675}}}, "ground_state": {"method": "r²SCAN", "program": "dft", "energy_above_hull_meV_per_atom": 5, "magnetic_order": "none"}, "notes_on_the_results": {"notes": ["By Löwdin's projections, Cl1's p orbital along the axis of Vzz holds 1.94 electrons, and the two across it 1.81 each on average; Cl2's p orbital along the axis of Vzz holds 1.83 electrons, and the two across it 1.81 each on average. These counts move charge from anions to cations, so they compare only between sites with like neighbours, and to about 0.03 electron. In our tests an imbalance of under 0.2 electron followed the gradient poorly.", "At Sc1, Sc2, B and Br, a coarser mesh of k-points may change the gradient by up to a quarter, or by 0.04 × 10²¹ V/m² where it is small."]}, "run_times": {"this_property": ["r²SCAN single point with electric field gradients, 2 runs (10 atoms): 14 s (2,160 k-points) and 29 s (972 k-points) on 16 vCPUs.", "r²SCAN single point (10 atoms, 450 k-points): 19 s on 16 vCPUs (Intel Xeon).", "Together these used 17 vCPU-minutes."]}}